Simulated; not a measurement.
{"formula": "Cu2MgSiSe3S", "space_group": "Cm", "property": "refractive index and optical absorption", "method": {"name": "r²SCAN by independent particles, moved to HSE06's gap, without excitons, local fields, phonons or spin–orbit coupling", "program": "dft", "known_error": "In our tests on 54 crystals with direct gaps over 1.2 eV, it missed the refractive index measured below the gap by 3% on average, while Abbe numbers were about a quarter too high, and absorption near the edge was often only half the measured."}, "notes": ["The onsets share the error of HSE06's gap. In our tests on 80 compounds of Cu or Ag, HSE06 missed the measured gap by 0.35 eV on average, and was usually too narrow.", "The remaining notes are on the crystal's structure and ground state.", "r²SCAN puts Cu's and Ag's filled d levels too high, so such a compound's gap is typically 0.6 to 1.1 eV too narrow, and can close."], "values": {"refractive_index_at_long_wavelengths": 2.53, "electronic_permittivity": 6.41, "refractive_index_at_589_nm": 2.74, "refractive_index_at_589_nm_by_polarisation": {"at 10° from a": 2.68, "along b": 2.73, "nearly perpendicular to the ab plane": 2.81}, "birefringence_at_long_wavelengths": 0.102, "birefringence_at_589_nm": 0.13, "abbe_number": null, "onset_of_direct_absorption_at_1_per_μm_eV": 2.3, "onset_above_band_gap_eV": 0.08, "onset_of_direct_absorption_at_10_per_μm_eV": 3.18, "direct_absorption_at_589_nm_per_μm": 0, "efficiency_of_an_ideal_solar_cell_0.5_μm_thick_by_direct_absorption_percent": 15.4}, "structure": {"cell": {"a": 7.923, "b": 7.936, "c": 6.629, "beta": 126.17}, "sites": [["Cu", "4b", 0, 0.2356, 0], ["Mg", "2a", 0.4808, 0, 0.4737], ["Si", "2a", 0.9983, 0, 0.4827], ["Se", "2a", 0.6391, 0, 0.2251], ["Se", "4b", 0.1232, 0.2298, 0.7422], ["S", "2a", 0.0951, 0, 0.2384]], "relaxed_in": "r²SCAN", "starting_structure": "a calculated one from the Open Quantum Materials Database"}, "ground_state": {"method": "r²SCAN", "program": "dft", "energy_above_hull_meV_per_atom": 20, "magnetic_order": "none"}, "notes_on_the_results": {"notes": ["Every transition is moved up by 0.76 eV, which makes the least direct gap 2.22 eV, as in HSE06. That is also its band gap.", "The transition across r²SCAN's least direct gap, at Γ, is allowed: its Kane energy 2|p|²/m is 2.6 eV, as a mean over polarisations. That is summed over the 2 transitions within about 0.03 eV of the lowest.", "Some polarisation reaches 1 per μm at 2.26 eV, and at 2.49 eV all of them do, a spread of 0.23 eV.", "Up to 9 eV, the mean ε₂, smoothed, has peaks of 8.4 at 4.8 eV, 8.9 at 7.7 eV and 7.6 at 8.7 eV.", "The mean index rises by 0.1970 from 656 to 486 nm, for an Abbe number of 8.9, which doesn't count, since the crystal absorbs at or near those wavelengths.", "Sunlight (AM1.5G) offers 10.2 mA/cm² above the band gap of 2.22 eV, of which a film 500 nm thick on a mirror, with no reflection at its front, absorbs 8.7. With only the radiative loss of a perfect absorber with that gap, a film's efficiency would be 15.4%."]}, "run_times": {"this_property": ["HSE06 single point with band energies (8 atoms, 100 k-points, bands at 3 k-points): 95 s on 16 vCPUs (AMD EPYC).", "r²SCAN single point with independent-particle optics, 2 runs (8 atoms, 5×5×5 k-mesh): 14 s (1 k-point for the optics, 12 empty bands) and 5.3 min (33 empty bands) on 4 vCPUs (AMD EPYC).", "Together these used 47 vCPU-minutes."]}}